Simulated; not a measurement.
{"series": "Selective deposition: Ru(C₆H₆)(chd) [(benzene)(1,3-cyclohexadiene)ruthenium], after each inhibitor, on two surfaces. The first is bare TiN(100), and the second is amorphous SiO₂ with 4.1 OH per nm²", "what_changes": "the inhibitor", "about": "These values are gathered from the members' own records, and the series may have further members that aren't given here. A pair of members is compared in the methods that have both. The methods disagree on it if two put it in opposite orders, each by more than any stated margin, and it's otherwise too close to tell if one is within that margin. Signs are counted likewise. A percentage is null where the mean size is within the margin. Agreement between methods doesn't show that they're right.", "quantities": [{"quantity": "the inhibitor's binding energy on the first clean surface less that on the second, in eV, which is negative where the first binds it more strongly", "methods_and_checks": ["Plane-wave PAW DFT, on periodic slabs. Learned potentials quenched any glass and proposed the poses and paths, and r²SCAN+rVV10 refined the lowest, so it gives the structures, bond lengths and charges. The other functionals' energies are single points on those structures, with hybrids only where the slab has a gap. A lower pose or path may exist, and only a few sorts of first reaction were searched. This method's transition states missed our check against measurements: r²SCAN+rVV10 put 18 of 19, mostly of small molecules on silicon and metals, lower against the gas than experiments do, and was off by 0.38 eV on average (76% of their mean size, or 3.7 decades in a rate at 250 °C), and rev-vdW-DF2 by 0.30 eV (59%). A second check judged r²SCAN+rVV10's mean errors by pass marks that we fixed beforehand. Its measurements are mostly of small molecules, and its desorptions mostly of weakly bound ones, near 200 K. The 55 free-energy barriers to desorption from metals were 22% off, mostly too high, which passes, but is no better than guessing one value for all (rev-vdW-DF2 was 30% off, mostly too low, and misses). Without Au and Ag r²SCAN+rVV10's error is 32%, which would miss. The 31 on bare oxides and graphite were 18% off, which passes (rev-vdW-DF2 was 29% off, and misses). The 20 prefactors of desorption were 1.5 decades off, mostly too high, which only just passes, but is no better than guessing one value for all. The 16 free-energy barriers to a first reaction on metals were 26% off, mostly too low, which misses (rev-vdW-DF2 was 26% off, mostly too low, and misses). The 14 free-energy barriers to a layer's decomposition on metals were 51% off, mostly too high, which misses, and is no better than guessing one value for all (rev-vdW-DF2 was 50% off, and misses). The worst was four times too high, in a perfect layer that left its fragments no free site, and 3 more layers gave no value. The 10 chances that a precursor reacts at a collision were 4.2 decades off, too high in 8, which misses, and is no better than guessing one value for all (rev-vdW-DF2 was 4.0 decades off, too high in 8, and misses). About half of those references are our estimates from the dose that saturates a face, whereas the calculation is for its best site. The 12 chances that H₂ or CH₄ reacts at a collision with a metal were 1.6 decades off, too high in 12, which passes (rev-vdW-DF2 was 1.0 decades off, too high in 10, and passes). The 43 full layers' densities were 27% off, which misses. On metals the outcome was right for 42 of 43 molecules that react on heating, and 18 of 27 that leave whole, which misses. Another 5 of its slowest cases hadn't ended. No rate was checked for a precursor of Mo, Ru or Hf, on a native oxide, or for any precursor on a layer. These are calculated steps on ideal slabs, and no forecast of whether or where a film grows, even where the methods agree. A rule that we built on such steps called 22 of 50 published cases of selective deposition rightly (44%), where always saying “no selectivity” gets 25."], "members": [{"member": "AcOH [acetic acid]", "note": "Its binding on TiN(100) has these doubts. The program warned of the electronic state or energy of the bound molecule (density in vacuum).", "r²SCAN+rVV10": -0.11, "rev-vdW-DF2": 0.0, "optB88-vdW": 0.07}, {"member": "BuSH [butanethiol]", "r²SCAN+rVV10": -0.12, "rev-vdW-DF2": -0.03, "optB88-vdW": 0.07}, {"member": "Hacac [acetylacetone (enol)]", "r²SCAN+rVV10": -1.04, "rev-vdW-DF2": -0.64, "optB88-vdW": -0.62}, {"member": "SiMe₂(NMe₂)₂ [bis(dimethylamino)dimethylsilane]", "r²SCAN+rVV10": -0.13, "rev-vdW-DF2": 0.06, "optB88-vdW": 0.05}, {"member": "SiMe₃(NMe₂) [(dimethylamino)trimethylsilane]", "r²SCAN+rVV10": -0.13, "rev-vdW-DF2": 0.08, "optB88-vdW": 0.14}, {"member": "aniline", "r²SCAN+rVV10": -0.22, "rev-vdW-DF2": -0.13, "optB88-vdW": -0.01}], "agreement": {"margin": 0.05, "all methods": {"on_each_member's_sign": {"agree": 1, "disagree": 4, "too_close_to_tell": 1}, "on_each_pair's_order": {"agree": 9, "disagree": 0, "too_close_to_tell": 6}}, "rev-vdW-DF2 against r²SCAN+rVV10": {"on_each_member's_sign": {"agree": 2, "disagree": 2, "too_close_to_tell": 2}, "on_each_pair's_order": {"agree": 9, "disagree": 0, "too_close_to_tell": 6}, "mean_difference": 0.182, "mean_absolute_difference_as_percent_of_the_mean_size": 62.3, "mean_absolute_difference_in_changes_between_members_as_percent_of_their_mean_size": 40.2}, "optB88-vdW against r²SCAN+rVV10": {"on_each_member's_sign": {"agree": 1, "disagree": 3, "too_close_to_tell": 2}, "on_each_pair's_order": {"agree": 9, "disagree": 0, "too_close_to_tell": 6}, "mean_difference": 0.242, "mean_absolute_difference_as_percent_of_the_mean_size": 82.9, "mean_absolute_difference_in_changes_between_members_as_percent_of_their_mean_size": 30.1}}}]}